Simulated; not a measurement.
{"formula": "BaCa2Cu", "space_group": "P4/mmm", "property": "plasma frequency and Fermi velocity", "method": {"name": "r²SCAN", "program": "The DFT code and BoltzTraP2 26.3.1", "known_error": "In our tests on 28 metals, its plasma frequencies missed the measured ones by 13% in the median and were mostly too high, most of all in the magnets Fe and FeSn, at 1.7 and 2.6 times the measured."}, "notes": ["BoltzTraP2 interpolated the bands from 355 irreducible k-points. The sums over the Fermi surface are at 300 K, without spin–orbit coupling. The plasma frequency is Drude's, unscreened. All electrons are taken to have one mean free path λ, which isn't calculated. Correlations that make electrons heavier are left out.", "These are the figures of the magnetic order that is given, and can change much with that order."], "structure": {"cell": {"a": 3.734, "c": 10.246}, "sites": [["Ba", "1a", 0, 0, 0], ["Ca", "2h", 0.5, 0.5, 0.3366], ["Cu", "1b", 0, 0, 0.5]], "relaxed_in": "r²SCAN", "starting_structure": "a calculated one from the Alexandria database"}, "values": {"plasma_frequency_eV": 2.71, "rms_fermi_velocity_1e5_m_per_s": 4.67, "resistivity_times_mean_free_path_1e-16_ohm_m2": 37.4, "lowest_plasma_frequency_eV": 0.84, "highest_plasma_frequency_eV": 3.26, "resistivity_times_mean_free_path_along_best_axis_1e-16_ohm_m2": 26.7, "resistivity_times_mean_free_path_along_worst_axis_1e-16_ohm_m2": 184}, "ground_state": {"method": "r²SCAN", "program": "dft", "energy_above_hull_meV_per_atom": null, "magnetic_order": "antiferromagnetic", "kind_of_order_is_decided_in_this_method": false}, "notes_on_the_results": {"notes": ["The plasma frequency is 3.26 eV in the ab plane and 0.84 along c, with a root mean square of 2.71. On their own k-mesh, these sums have 0.46 states per eV and atom at the Fermi level.", "The resistivity times λ is 26.7 × 10⁻¹⁶ Ω m² in the ab plane and 184 along c, with a harmonic mean of 37.4.", "The remaining notes are on the crystal's structure and ground state.", "The magnetic order is undecided, since the lowest states are too close to rank with confidence. The spin density's absolute value adds up to 1.30 μB per formula unit, and the moments within atomic spheres, without their signs, to 0.05. Before it's relaxed, this state lies 14.3 meV per atom below the one without spin. Another pattern of the spins is too close in energy to rank, so the pattern is in doubt, and with it the bands near the Fermi level. DFT often gives a metal weak moments that the real one lacks, so this one's may not be real.", "The energy above the hull has no value, since the competing phases weren't searched for spins that no one atom holds, which could lower them too."]}, "run_times": {"this_property": ["r²SCAN single point with band energies, 5 runs (4 atoms, 1,568 k-points, spin-polarised): from 1.8 min (bands at 60 k-points) to 5.2 min (bands at 355 k-points) on 4 vCPUs (Intel Xeon), summing to 15 min.", "BoltzTraP2, band interpolation and Boltzmann transport, 3 runs (4 atoms, 10 bands): from 4 s (164 irreducible k-points) to 12 s (355 irreducible k-points) on 4 vCPUs (AMD EPYC), summing to 21 s.", "Together these used 60 vCPU-minutes."]}}